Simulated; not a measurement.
{"formula": "C13H14Br2Ti", "space_group": "C2/c", "property": "relaxed structure and formation energy", "method": {"name": "r²SCAN+rVV10", "program": "dft", "known_error": "On molecular and organic crystals with hydrogen in our tests, none with a Hubbard U, it put 14 formation energies 0.1 eV per atom below their measured enthalpies, and made volumes 5% too small, on average. Its competing phases and elements may have used any of our builds. Put on one zero, their energies agreed within 0.13 meV per atom in nine of ten, but about one magnetic run in fifty ended in another state."}, "notes": ["The hull is built from a list of measured and predicted phases of these elements, in the same method. Most of those were relaxed by a learned potential and then loosely by DFT, which in a few left the potential's cell as it was.", "In our tests the cohesive energies of 22 transition metals missed by 0.4 eV per atom on average, and a compound carries its elements' errors in proportion.", "The formation energy leaves out zero-point energy, which matters with so much hydrogen.", "The cohesive energy is relative to free atoms, and not to free molecules.", "An organic compound can lie far above the hull and still keep, since its bonds change only over high barriers.", "The groups are judged by their atoms' distances, and leave out bonds to metals.", "A label such as C1 counts that element's sites, in the structure's order.", "Our list of phases has no other structure of this formula, so none was compared."], "caution": "Some of these results are doubtful; see the notes after them.", "values": {"formation_energy_eV_per_atom": -0.189, "energy_above_hull_meV_per_atom": 114, "cohesive_energy_eV_per_atom": 4.88, "band_gap_eV": 1.86, "gap_is_direct": true, "least_direct_gap_eV": 1.86, "density_g_per_cm3": 2.0, "volume_Å3_per_atom": 10.45, "magnetic_order": "none", "covalent_groups_of_non_metals_per_formula_unit": {"C13H14": 1}, "dimensions_of_bonding": 0, "is_polar": false, "nearest_neighbours_Å": {"C–H": 1.08, "C–C": 1.4, "Ti–C": 2.33, "Ti–Br": 2.51}, "neighbours": {"Ti": "10 C (4 at 2.33, 2 at 2.34 and 4 at 2.43 Å) and 2 Br at 2.51 Å [1 more C at 3.04 Å]", "C1": "4 C at 1.52 Å", "C2": "3 C (2 at 1.42 and 1 at 1.52 Å) and 1 Ti at 2.33 Å", "C3, C4, C5 and C7": "1 H at 1.08 Å, 2 C at 1.40 to 1.42 Å (C–C–C 108 to 109°) and 1 Ti at 2.33 to 2.43 Å", "C6": "3 H at 1.09 Å and 1 C at 1.52 Å", "H1, H2, H3, H4, H5, H6 and H7": "1 C at 1.08 to 1.09 Å", "Br": "1 Ti at 2.51 Å"}, "lowest_mixture_of_other_formulas": [{"formula": "CH4", "space_group": "I-43m", "share_of_atoms": 0.583, "formation_energy_eV_per_atom": -0.258, "structure_is_from": "the Materials Project"}, {"formula": "C", "share_of_atoms": 0.307}, {"formula": "Ti6CBr14", "space_group": "Cmce", "share_of_atoms": 0.1, "formation_energy_eV_per_atom": -1.426, "structure_is_by_analogy": true}, {"formula": "TiC", "space_group": "Fm-3m", "share_of_atoms": 0.009, "formation_energy_eV_per_atom": -1.013, "structure_is_from": "the Materials Project"}], "energy_above_that_mixture_meV_per_atom": 114}, "structure": {"cell": {"a": 13.058, "b": 9.601, "c": 10.814, "beta": 112.33}, "sites": [["Ti", "4e", 0, 0.1817, 0.25], ["C", "4e", 0, 0.4984, 0.25], ["C", "8f", 0.0155, 0.3932, 0.1533], ["C", "8f", 0.0237, 0.2002, 0.4837], ["C", "8f", 0.0709, 0.3169, 0.4443], ["C", "8f", 0.0903, 0.2008, 0.0917], ["C", "8f", 0.1024, 0.4109, 0.8145], ["C", "8f", 0.1148, 0.3177, 0.1781], ["H", "8f", 0.0679, 0.1236, 0.5579], ["H", "8f", 0.0905, 0.3403, 0.8869], ["H", "8f", 0.1166, 0.3487, 0.738], ["H", "8f", 0.1491, 0.125, 0.0858], ["H", "8f", 0.158, 0.3433, 0.4827], ["H", "8f", 0.1766, 0.4722, 0.8666], ["H", "8f", 0.1957, 0.3438, 0.2508], ["Br", "8f", 0.1533, 0.008, 0.3473]], "relaxed_in": "r²SCAN+rVV10", "before_relaxation": {"source": "a measured one from the Crystallography Open Database", "space_group": "C2/c", "cell": {"a": 13.189, "b": 9.718, "c": 10.82, "beta": 112.08}, "sites": [["Ti", "4e", 0, 0.1827, 0.25], ["C", "4e", 0, 0.4958, 0.25], ["C", "8f", 0.0122, 0.392, 0.1515], ["C", "8f", 0.03, 0.2008, 0.4848], ["C", "8f", 0.0747, 0.3169, 0.4426], ["C", "8f", 0.0818, 0.2023, 0.084], ["C", "8f", 0.1029, 0.4142, 0.8111], ["C", "8f", 0.1089, 0.3171, 0.1708], ["H", "8f", 0.0692, 0.1357, 0.5475], ["H", "8f", 0.0935, 0.3524, 0.8752], ["H", "8f", 0.1141, 0.3622, 0.7419], ["H", "8f", 0.1311, 0.1385, 0.0749], ["H", "8f", 0.1485, 0.3396, 0.4719], ["H", "8f", 0.1653, 0.4719, 0.8544], ["H", "8f", 0.1787, 0.3396, 0.2305], ["Br", "8f", 0.1526, 0.0113, 0.3412]]}}, "measured": ["Measured at 150 K: a = 13.189 Å, b = 9.718 Å, c = 10.820 Å and β = 112.08° (Erben et al., Acta Crystallographica E, 2007; COD 2215991). The relaxed volume is 2.4% smaller. In the measured cell, the relaxed fractional coordinates put every atom but H within 0.12 Å of its measured place, and every H within 0.26 Å. A measured place of H is often rough, above all where it was found with X-rays, which hardly see H and put it too near the atom that it is bonded to."], "notes_on_the_results": {"notes": ["DFT reaches this structure both by itself and after a learned potential has taken the relaxation's first steps. No distortion of lower symmetry was looked for, except any that an order of spins or orbitals brings, so the crystal may be unstable against one.", "The strongest bonds, judged by their lengths, form separate TiC₁₃H₁₄Br₂ groups, and the shortest contact between those is H–H at 2.33 Å. Between atoms other than H it is C–Br at 3.64 Å.", "The formation energy is relative to ω-Ti (lower in r²SCAN+rVV10 than its usual form), graphite, H₂ molecules and solid Br₂.", "No moments survive from a start with parallel spins.", "The band gap is direct, at the zone-boundary point k = (1, 0, 0). The conduction bands are as low at a point near k = (0.67, 0, −0.5), to within 0.01 eV. Here k is in the reciprocal axes of the conventional cell.", "In our tests on crystals of molecules, so narrow a gap in r²SCAN+rVV10 was typically 25 to 40% narrower than HSE06's."]}, "run_times": {"relaxation_and_ground_state": ["The learned potential PET-MAD, first guess at the structure, which DFT may not use (60 atoms): 32 s on 4 vCPUs (AMD EPYC).", "r²SCAN+rVV10 single point, 2 runs (60 atoms, spin-polarised): 7 s (18 k-points) and 12 s (16 k-points) on 16 vCPUs (AMD EPYC).", "r²SCAN+rVV10 relaxation, 3 runs (60 atoms): from 16 s (12 k-points, 8 steps) to 21 s (16 k-points, 11 steps) on 16 vCPUs (AMD EPYC), summing to 56 s.", "r²SCAN+rVV10 single point with band energies, 2 runs (60 atoms, 18 k-points): 8 s (bands at 5 k-points) and 22 s (bands at 53 k-points) on 16 vCPUs (AMD EPYC).", "Together these used 30 vCPU-minutes."]}}